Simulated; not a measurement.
{"formula": "Ca(BH4)2", "space_group": "Fddd", "property": "infrared spectrum", "method": {"name": "r²SCAN, from the harmonic vibrations at Γ and the Born charges", "program": "dft", "known_error": "In our tests of r²SCAN on 200 measured infrared and Raman lines of 41 crystals, half of the frequencies were within 1.6% and nine in ten within 7%, soft ones worst, but no intensity was compared with a measurement."}, "notes": ["By symmetry, the optical modes are 7Ag + 8B1g + 9B2g + 9B3g, seen in Raman spectra alone; 7B1u + 8B2u + 8B3u, seen in infrared spectra alone; and 7Au, seen in neither.", "Only a few kinds of bond are examined in naming a mode's motion, so it may also stretch others.", "The lines are at their harmonic, transverse frequencies, and a negative one is imaginary. Stability away from Γ wasn't calculated. Intensities are areas, averaged over directions and for a mole of the formula as it's written. A relative one has the largest as 100, and is null where symmetry forbids the line. Brackets give the direction of the field that is absorbed. Only the main shares of the kinetic energy are given.", "The remaining notes are on the crystal's structure and ground state.", "The gap in r²SCAN is typically 20 to 30% too narrow, by our tests."], "caution": "Some of these results are doubtful; see the notes after them.", "structure": {"origin_choice": 2, "cell": {"a": 7.351, "b": 8.746, "c": 12.969}, "sites": [["Ca", "8a", 0.125, 0.125, 0.125], ["B", "16g", 0.125, 0.125, 0.3487], ["H", "32h", 0.0119, 0.3719, 0.205], ["H", "32h", 0.1108, 0.0126, 0.4031]], "relaxed_in": "r²SCAN", "starting_structure": "a calculated one from the Materials Project"}, "values": {"infrared_active_lines": 23, "strongest_line_cm-1": 2447, "its_intensity_km_per_mol": 918, "total_intensity_km_per_mol": 4195, "highest_polar_longitudinal_frequency_cm-1": 2482, "lines": [{"frequency_cm-1": -43, "symmetry": "B2g", "relative_intensity": null, "raman_active": true, "kinetic_energy": "H 48%, B 47%", "motion": "shifts BH₄ groups"}, {"frequency_cm-1": 93, "symmetry": "B2u (∥ b)", "relative_intensity": 3, "raman_active": false, "kinetic_energy": "H 64%, B 29%"}, {"frequency_cm-1": 106, "symmetry": "B3g", "relative_intensity": null, "raman_active": true, "kinetic_energy": "Ca 61%, B 29%"}, {"frequency_cm-1": 118, "symmetry": "B2g", "relative_intensity": null, "raman_active": true, "kinetic_energy": "Ca 86%"}, {"frequency_cm-1": 170, "symmetry": "B3g", "relative_intensity": null, "raman_active": true, "kinetic_energy": "B 44%, Ca 28%, H 27%", "motion": "shifts BH₄ groups"}, {"frequency_cm-1": 177, "symmetry": "B1g", "relative_intensity": null, "raman_active": true, "kinetic_energy": "Ca 94%"}, {"frequency_cm-1": 182, "symmetry": "B3u (∥ a)", "relative_intensity": 4, "raman_active": false, "kinetic_energy": "B 52%, H 29%, Ca 19%", "motion": "shifts BH₄ groups"}, {"frequency_cm-1": 205, "symmetry": "B2u (∥ b)", "relative_intensity": 18, "raman_active": false, "kinetic_energy": "H 45%, B 30%, Ca 26%"}, {"frequency_cm-1": 229, "symmetry": "B1u (∥ c)", "relative_intensity": 31, "raman_active": false, "kinetic_energy": "B 43%, Ca 42%", "motion": "shifts BH₄ groups"}, {"frequency_cm-1": 237, "symmetry": "Ag", "relative_intensity": null, "raman_active": true, "kinetic_energy": "B 75%, H 25%", "motion": "shifts BH₄ groups"}, {"frequency_cm-1": 251, "symmetry": "B3u (∥ a)", "relative_intensity": 8, "raman_active": false, "kinetic_energy": "H 67%, B 31%", "motion": "turns BH₄ groups"}, {"frequency_cm-1": 269, "symmetry": "B1g", "relative_intensity": null, "raman_active": true, "kinetic_energy": "B 72%, H 23%", "motion": "shifts BH₄ groups"}, {"frequency_cm-1": 272, "symmetry": "Au", "relative_intensity": null, "raman_active": false, "kinetic_energy": "B 73%, H 27%", "motion": "shifts BH₄ groups"}, {"frequency_cm-1": 293, "symmetry": "B3g", "relative_intensity": null, "raman_active": true, "kinetic_energy": "B 64%, H 33%", "motion": "shifts BH₄ groups"}, {"frequency_cm-1": 312, "symmetry": "B3g", "relative_intensity": null, "raman_active": true, "kinetic_energy": "H 90%", "motion": "turns BH₄ groups"}, {"frequency_cm-1": 317, "symmetry": "B3u (∥ a)", "relative_intensity": 15, "raman_active": false, "kinetic_energy": "H 46%, B 35%, Ca 19%"}, {"frequency_cm-1": 327, "symmetry": "B2g", "relative_intensity": null, "raman_active": true, "kinetic_energy": "B 63%, H 29%", "motion": "shifts BH₄ groups"}, {"frequency_cm-1": 328, "symmetry": "B2u (∥ b)", "relative_intensity": 18, "raman_active": false, "kinetic_energy": "B 61%, H 30%", "motion": "shifts BH₄ groups"}, {"frequency_cm-1": 371, "symmetry": "B2g", "relative_intensity": null, "raman_active": true, "kinetic_energy": "H 70%, B 30%", "motion": "turns BH₄ groups"}, {"frequency_cm-1": 408, "symmetry": "Au", "relative_intensity": null, "raman_active": false, "kinetic_energy": "H 96%", "motion": "turns BH₄ groups"}, {"frequency_cm-1": 443, "symmetry": "B1u (∥ c)", "relative_intensity": 0, "raman_active": false, "kinetic_energy": "H 99%", "motion": "turns BH₄ groups"}, {"frequency_cm-1": 508, "symmetry": "B1g", "relative_intensity": null, "raman_active": true, "kinetic_energy": "H 99%", "motion": "turns BH₄ groups"}, {"frequency_cm-1": 526, "symmetry": "Ag", "relative_intensity": null, "raman_active": true, "kinetic_energy": "H 100%", "motion": "turns BH₄ groups"}, {"frequency_cm-1": 531, "symmetry": "B3u (∥ a)", "relative_intensity": 2, "raman_active": false, "kinetic_energy": "H 95%", "motion": "turns BH₄ groups"}, {"frequency_cm-1": 564, "symmetry": "B3g", "relative_intensity": null, "raman_active": true, "kinetic_energy": "H 87%", "motion": "turns BH₄ groups"}, {"frequency_cm-1": 570, "symmetry": "B2u (∥ b)", "relative_intensity": 1, "raman_active": false, "kinetic_energy": "H 99%", "motion": "turns BH₄ groups"}, {"frequency_cm-1": 582, "symmetry": "B2g", "relative_intensity": null, "raman_active": true, "kinetic_energy": "H 97%", "motion": "turns BH₄ groups"}, {"frequency_cm-1": 1065, "symmetry": "B3u (∥ a)", "relative_intensity": 1, "raman_active": false, "kinetic_energy": "H 84%, B 16%", "motion": "bends BH₄ groups"}, {"frequency_cm-1": 1070, "symmetry": "B2u (∥ b)", "relative_intensity": 6, "raman_active": false, "kinetic_energy": "H 83%, B 17%", "motion": "bends BH₄ groups"}, {"frequency_cm-1": 1078, "symmetry": "B2g", "relative_intensity": null, "raman_active": true, "kinetic_energy": "H 85%, B 15%", "motion": "bends BH₄ groups"}, {"frequency_cm-1": 1086, "symmetry": "B3g", "relative_intensity": null, "raman_active": true, "kinetic_energy": "H 85%", "motion": "bends BH₄ groups"}, {"frequency_cm-1": 1108, "symmetry": "B1u (∥ c)", "relative_intensity": 7, "raman_active": false, "kinetic_energy": "H 88%", "motion": "bends BH₄ groups"}, {"frequency_cm-1": 1113, "symmetry": "B1g", "relative_intensity": null, "raman_active": true, "kinetic_energy": "H 88%", "motion": "bends BH₄ groups"}, {"frequency_cm-1": 1121, "symmetry": "Ag", "relative_intensity": null, "raman_active": true, "kinetic_energy": "H 88%", "motion": "bends BH₄ groups"}, {"frequency_cm-1": 1122, "symmetry": "Au", "relative_intensity": null, "raman_active": false, "kinetic_energy": "H 89%", "motion": "bends BH₄ groups"}, {"frequency_cm-1": 1212, "symmetry": "B3u (∥ a)", "relative_intensity": 26, "raman_active": false, "kinetic_energy": "H 86%", "motion": "bends BH₄ groups"}, {"frequency_cm-1": 1217, "symmetry": "B2u (∥ b)", "relative_intensity": 17, "raman_active": false, "kinetic_energy": "H 87%", "motion": "bends BH₄ groups"}, {"frequency_cm-1": 1219, "symmetry": "B3g", "relative_intensity": null, "raman_active": true, "kinetic_energy": "H 86%", "motion": "bends BH₄ groups"}, {"frequency_cm-1": 1222, "symmetry": "B2g", "relative_intensity": null, "raman_active": true, "kinetic_energy": "H 87%", "motion": "bends BH₄ groups"}, {"frequency_cm-1": 1235, "symmetry": "B1u (∥ c)", "relative_intensity": 8, "raman_active": false, "kinetic_energy": "H 97%", "motion": "bends BH₄ groups"}, {"frequency_cm-1": 1245, "symmetry": "Au", "relative_intensity": null, "raman_active": false, "kinetic_energy": "H 97%", "motion": "bends BH₄ groups"}, {"frequency_cm-1": 1247, "symmetry": "Ag", "relative_intensity": null, "raman_active": true, "kinetic_energy": "H 97%", "motion": "bends BH₄ groups"}, {"frequency_cm-1": 1249, "symmetry": "B1g", "relative_intensity": null, "raman_active": true, "kinetic_energy": "H 97%", "motion": "bends BH₄ groups"}, {"frequency_cm-1": 1331, "symmetry": "B1u (∥ c)", "relative_intensity": 7, "raman_active": false, "kinetic_energy": "H 100%", "motion": "bends BH₄ groups"}, {"frequency_cm-1": 1331, "symmetry": "B1g", "relative_intensity": null, "raman_active": true, "kinetic_energy": "H 100%", "motion": "bends BH₄ groups"}, {"frequency_cm-1": 1333, "symmetry": "Au", "relative_intensity": null, "raman_active": false, "kinetic_energy": "H 100%", "motion": "bends BH₄ groups"}, {"frequency_cm-1": 1336, "symmetry": "Ag", "relative_intensity": null, "raman_active": true, "kinetic_energy": "H 100%", "motion": "bends BH₄ groups"}, {"frequency_cm-1": 2348, "symmetry": "Au", "relative_intensity": null, "raman_active": false, "kinetic_energy": "H 98%", "motion": "stretches B–H"}, {"frequency_cm-1": 2352, "symmetry": "B1u (∥ c)", "relative_intensity": 40, "raman_active": false, "kinetic_energy": "H 97%", "motion": "stretches B–H"}, {"frequency_cm-1": 2354, "symmetry": "B1g", "relative_intensity": null, "raman_active": true, "kinetic_energy": "H 99%", "motion": "stretches B–H"}, {"frequency_cm-1": 2354, "symmetry": "Ag", "relative_intensity": null, "raman_active": true, "kinetic_energy": "H 98%", "motion": "stretches B–H"}, {"frequency_cm-1": 2365, "symmetry": "B3u (∥ a)", "relative_intensity": 81, "raman_active": false, "kinetic_energy": "H 91%", "motion": "stretches B–H antisymmetrically"}, {"frequency_cm-1": 2386, "symmetry": "B2u (∥ b)", "relative_intensity": 11, "raman_active": false, "kinetic_energy": "H 91%", "motion": "stretches B–H antisymmetrically"}, {"frequency_cm-1": 2391, "symmetry": "B3g", "relative_intensity": null, "raman_active": true, "kinetic_energy": "H 91%", "motion": "stretches B–H antisymmetrically"}, {"frequency_cm-1": 2400, "symmetry": "B2g", "relative_intensity": null, "raman_active": true, "kinetic_energy": "H 91%", "motion": "stretches B–H antisymmetrically"}, {"frequency_cm-1": 2429, "symmetry": "B1u (∥ c)", "relative_intensity": 51, "raman_active": false, "kinetic_energy": "H 93%", "motion": "stretches B–H"}, {"frequency_cm-1": 2445, "symmetry": "Ag", "relative_intensity": null, "raman_active": true, "kinetic_energy": "H 93%", "motion": "stretches B–H"}, {"frequency_cm-1": 2447, "symmetry": "B2u (∥ b)", "relative_intensity": 100, "raman_active": false, "kinetic_energy": "H 90%", "motion": "stretches B–H antisymmetrically"}, {"frequency_cm-1": 2455, "symmetry": "B1g", "relative_intensity": null, "raman_active": true, "kinetic_energy": "H 92%", "motion": "stretches B–H antisymmetrically"}, {"frequency_cm-1": 2455, "symmetry": "Au", "relative_intensity": null, "raman_active": false, "kinetic_energy": "H 93%", "motion": "stretches B–H antisymmetrically"}, {"frequency_cm-1": 2456, "symmetry": "B2g", "relative_intensity": null, "raman_active": true, "kinetic_energy": "H 90%", "motion": "stretches B–H antisymmetrically"}, {"frequency_cm-1": 2465, "symmetry": "B3g", "relative_intensity": null, "raman_active": true, "kinetic_energy": "H 90%", "motion": "stretches B–H antisymmetrically"}, {"frequency_cm-1": 2471, "symmetry": "B3u (∥ a)", "relative_intensity": 1, "raman_active": false, "kinetic_energy": "H 90%", "motion": "stretches B–H antisymmetrically"}]}, "ground_state": {"method": "r²SCAN", "program": "dft", "energy_above_hull_meV_per_atom": 0, "magnetic_order": "none"}, "notes_on_the_results": {"notes": ["The second strongest line, at 2365 cm⁻¹, is 81% as strong as the strongest, so a small error could make them change places.", "The Born charges, as means over directions and each element's atoms, are 2.26 for Ca, 0.21 for B and −0.34 for H. A line's dipole needn't follow from the mean Born charges, since their principal values run from −0.66 to −0.11 for H.", "The lowest vibration at Γ, at 43i cm⁻¹, is too near zero to tell whether the crystal would distort.", "The remaining notes are on the crystal's structure and ground state.", "The crystal's relaxation began in space group Fdd2 with 22 atoms in the primitive cell, and ended within 0.03 Å of the higher symmetry of space group Fddd."]}, "run_times": {"this_property": ["r²SCAN DFPT Γ-point phonons, permittivity and Born charges with their ground state (22 atoms, 45 k-points, further k-points of its own for the field's response): 30 s on 16 vCPUs (AMD EPYC)."]}}